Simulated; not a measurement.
{"formula": "Li2ZnSnSe4", "space_group": "Pc", "property": "relaxed structure and ground state", "method": {"name": "PBEsol", "program": "dft", "in_general": "The crystal is relaxed with density functional theory in a plane-wave PAW code, using PBEsol, a GGA functional, with spin. DFT starts from a learned potential's guess (PET-MAD or PET-OMat) where that lies near the starting structure, and from the starting structure too where the guess goes far. A few collinear magnetic orders are tried wherever a moment survives, and the relaxation keeps the starting symmetry unless such an order lowers it. All this is at 0 K, for perfectly ordered crystals, without zero-point energy, spin–orbit coupling, a Hubbard U or long-range dispersion forces."}, "values": {"volume_Å3_per_atom": 24.39, "density_g_per_cm3": 4.37, "formation_energy_eV_per_atom": -0.781, "band_gap_eV": 1.56, "least_direct_gap_eV": 1.56, "magnetic_order": "none"}, "structure": {"cell": {"a": 6.682, "b": 7.02, "c": 10.666, "beta": 128.73}, "sites": [["Li", "2a", 0, 0.1586, 0], ["Li", "2a", 0.2539, 0.3352, 0.7565], ["Zn", "2a", 0.7464, 0.3249, 0.2511], ["Sn", "2a", 0.4989, 0.1726, 0.5031], ["Se", "2a", 0.114, 0.1834, 0.4997], ["Se", "2a", 0.3788, 0.3289, 0.2497], ["Se", "2a", 0.6283, 0.1698, 0.0086], ["Se", "2a", 0.8711, 0.3459, 0.7529]], "relaxed_in": "PBEsol", "starting_structure": "a measured one from the Crystallography Open Database", "before_relaxation": {"space_group": "Pc", "cell": {"a": 6.685, "b": 7.03, "c": 10.671, "beta": 128.74}, "sites": [["Li", "2a", 0, 0.159, 0], ["Li", "2a", 0.262, 0.3307, 0.766], ["Zn", "2a", 0.7396, 0.3249, 0.248], ["Sn", "2a", 0.4905, 0.1733, 0.4991], ["Se", "2a", 0.1115, 0.1819, 0.4969], ["Se", "2a", 0.3713, 0.329, 0.2493], ["Se", "2a", 0.6181, 0.165, 0.0036], ["Se", "2a", 0.8616, 0.343, 0.7473]]}}, "measured": ["Measured at an unlisted temperature: a = 6.685 Å, b = 7.030 Å, c = 10.671 Å and β = 128.74° (Zhang et al., Dalton Transactions, 2015; COD 7035178). The relaxed volume is 0.2% smaller. In the measured cell, the relaxed fractional coordinates put every atom within 0.10 Å of its measured place."], "notes_on_the_results": {"notes": ["Relaxed Li₂ZnSnSe₄: space group Pc, 16 atoms in the primitive cell, 24.39 Å³ per atom, 4.37 g/cm³", "Neighbours: Li1 and Li2 have 4 Se at 2.51 to 2.56 Å [LiSe₄ tetrahedron, angles 106 to 114°]. Zn has 4 Se (1 at 2.43, 1 at 2.44 and 2 at 2.45 Å) [ZnSe₄ tetrahedron, angles 106 to 114°]. Sn has 4 Se (3 at 2.54 and 1 at 2.55 Å) [SnSe₄ tetrahedron]. Se1, Se2, Se3 and Se4 have 1 Zn at 2.43 to 2.45 Å, 2 Li at 2.51 to 2.56 Å and 1 Sn at 2.54 to 2.55 Å. The shortest Li–Zn distance is 3.98 Å.", "Formation energy: −0.781 eV per atom, from bcc Li (space group Im-3m), hcp Zn (space group P6_3/mmc), white Sn (space group I4_1/amd; PBEsol puts this form 26 meV per atom lower than grey Sn) and trigonal Se (space group P3_121).", "Magnetism: no moments survive from a start with parallel spins.", "Band gap (PBEsol): 1.56 eV, direct, at Γ."]}, "run_times": {"this_calculation": ["PBEsol single point, 2 runs (16 atoms): 19 s (36 k-points, spin-polarised) and 62 s (96 k-points) on 4 vCPUs.", "PBEsol relaxation (16 atoms, 36 k-points, 5 steps): 6 s on 16 vCPUs (AMD EPYC).", "PBEsol single point with band energies (16 atoms, 36 k-points, bands at 90 k-points): 19 s on 16 vCPUs (AMD EPYC).", "PBEsol single point with band energies (16 atoms, 36 k-points, bands at 6 k-points): 33 s on 4 vCPUs (Intel Xeon).", "Together these used 14 vCPU-minutes."]}}